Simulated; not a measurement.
{"material": "amorphous SiO₂/largely crystalline HfO₂ with an oxide layer of 50% Li and 50% P", "family": "dipole layers between amorphous silica and largely crystalline hafnia", "design": {"dopant": "Li", "codopant": "P", "share": 50}, "added_cations_1e14_per_cm2": {"Li": 3.63, "P": 3.63}, "method": "Learned potentials made this structure. NEP89 quenched the two films, and PET-MAD relaxed them, and then, with every mass set to 25 u, melted the middle of the stack at 5000 K, held it at 3200 K for 4.5 ps, cooled it to 1400 K in 9 ps and then to 100 K, and relaxed it. r²SCAN at 500 eV (PAW, Γ point, dipole correction) then relaxed it for up to 12 steps, towards 0.12 eV/Å. Atoms tagged 0 stayed where the potentials put them, and those tagged 2 moved as one body. The undoped stacks' and crystalline oxides' values were calculated beforehand in the DFT code, with the same PAW files. A threshold shift is the vacuum step of a blank, which is the same stack with a layer of HfO₂, less this stack's. In trials with P alone, no chain of bonds joined the silica to the hafnia in 3 of 16 cells. The shift of such a cell is that of two separate faces with the oxide between them, and not of a bonded gate stack.", "check_against_measurements": "This method missed its check: for six elements, differences between mean shifts were 0.32 V off, where 0.25 was allowed and predicting no change gives 0.44. That supports a large change's direction, and not its size. The other quantities are unchecked. No measured shift was compared for Li. No measured shift was compared for P.", "limits": "There is no silicon channel, gate metal or fixed charge, and the layer was put at the interface by hand. The potentials have no explicit long-range electrostatics. PET-MAD's energies favour large dipoles more than r²SCAN's do, so it probably exaggerates differences between layers. The slab's free faces can set its gap. The melt's height is fixed by an assumed volume for each oxide, which the added thickness mostly repeats.", "note": "This is one small glass. Its step scatters from glass to glass by 0.6 to 1.2 V, depending on the layer, so only the mean of many is a prediction. A state's shares are as the DFT code divides it among the atoms, and another division would give other shares.", "zero_of_the_shifts": "The blank only adds HfO₂ to HfO₂, which should shift nothing, yet its vacuum step lies 0.26 ± 0.05 V from that of the stack with no layer, for an unknown cause. So the zero of these shifts is unsure by about that much, and those from the blank were mostly more negative than the measured ones.", "threshold_shift_of_all_cells_V": {"mean": -0.717, "standard_error": 0.1, "cells": 127, "mean_from_the_stack_with_no_layer": -0.445}, "r2SCAN": {"vacuum_step_hafnia_less_silica_eV": -1.285, "slab_gap_eV": 3.662, "highest_filled_state_shares": {"Si": 0.0, "O": 0.91, "Hf": 0.06, "P": 0.01, "Li": 0.02}, "lowest_empty_state_shares": {"Si": 0.0, "O": 0.38, "Hf": 0.61, "P": 0.0, "Li": 0.01}, "threshold_shift_V": -0.119, "largest_force_left_eV_per_angstrom": 0.367, "dopants": {"Li": {"effective_coordination_number": 2.76, "oxygen_bond_angstrom": 1.963, "share_of_its_oxygens_on_Si": 0.0, "share_of_its_oxygens_on_Hf": 0.92}, "P": {"effective_coordination_number": 3.95, "oxygen_bond_angstrom": 1.537, "share_of_its_oxygens_on_Si": 0.0, "share_of_its_oxygens_on_Hf": 0.94}}, "Si_O_Si_bridges": 48, "oxygens_on_one_Si": 0, "O_O_bonds": 0}, "structure_from_the_learned_potentials": {"cell_angstrom": [10.5, 10.5, 29.0], "elements": "Si O Si O O Si Si O Si O O O O Si O Si O O O O Si O Si O O Si Si Si O O O O Si O O Si O O O Si O O O Si O Si O O O O O O O Si Si O O O O O O O Si Si Si O Si O O Si O O O Hf O O O Hf Hf O Hf O O O O O O O O O O Hf O O O Hf O O O Hf O O O O O Hf O O O Hf O Hf O Hf Hf O Hf O O O O O Hf Hf O Hf Hf O O O Hf O Hf Hf O O Hf O O O Hf O Hf Hf O O P Li P O Li O O O Li O O O O P O P O Li", "tags": "00001100011011111111101000011110101011010100110101001100111000000000110012211121221212212221111111212211222122122122121112221111221221122122211111111111111111111111", "positions_angstrom": [[4.75, 7.036, 8.679], [2.42, 5.132, 5.933], [0.911, 1.338, 6.198], [9.968, 1.146, 5.429], [8.298, 0.67, 12.028], [7.34, 5.637, 9.339], [4.015, 5.354, 6.311], [6.361, 6.863, 8.889], [9.177, 10.267, 5.862], [10.269, 8.146, 9.924], [5.587, 0.76, 11.93], [8.077, 5.046, 8.032], [1.944, 3.884, 12.526], [4.211, 0.733, 11.04], [6.356, 4.635, 10.173], [0.155, 8.22, 11.508], [3.099, 4.484, 10.28], [1.771, 7.856, 11.651], [4.528, 0.792, 9.453], [2.163, 8.821, 9.295], [1.73, 4.675, 9.432], [4.184, 5.686, 7.92], [2.951, 8.47, 10.664], [8.884, 2.545, 8.144], [4.571, 6.675, 5.523], [6.017, 2.934, 6.286], [1.333, 4.062, 6.527], [7.003, 1.41, 11.44], [0.563, 5.864, 17.385], [7.323, 5.47, 12.504], [3.481, 9.832, 11.365], [9.097, 10.41, 7.502], [0.462, 3.58, 11.874], [2.568, 8.235, 5.542], [3.41, 2.069, 11.46], [8.727, 3.839, 7.171], [10.497, 9.765, 12.044], [7.017, 1.277, 9.814], [7.56, 3.459, 6.081], [8.847, 5.806, 11.935], [10.188, 4.301, 6.533], [7.025, 2.919, 12.0], [1.618, 2.688, 5.692], [0.97, 7.788, 8.895], [1.386, 6.233, 9.119], [9.84, 0.676, 11.53], [4.386, 8.223, 7.619], [0.097, 2.001, 12.095], [6.209, 0.022, 7.538], [9.85, 0.733, 9.92], [0.701, 8.116, 7.36], [10.209, 9.089, 5.342], [0.561, 3.935, 10.286], [3.343, 3.691, 11.682], [6.171, 10.5, 5.908], [0.667, 1.459, 7.798], [8.572, 5.976, 10.337], [4.762, 4.264, 12.272], [4.112, 7.43, 10.152], [5.818, 1.536, 5.446], [7.659, 10.104, 5.332], [1.819, 3.884, 8.048], [4.148, 8.184, 5.996], [5.887, 1.155, 8.648], [1.2, 8.951, 6.056], [4.926, 4.071, 5.893], [9.696, 1.158, 8.388], [5.078, 9.391, 5.406], [9.782, 4.553, 12.405], [6.328, 4.367, 11.784], [1.77, 10.483, 6.068], [5.759, 2.565, 7.857], [8.74, 8.841, 14.194], [4.334, 2.477, 23.244], [0.334, 9.481, 21.656], [7.01, 4.307, 20.029], [9.844, 0.158, 16.273], [6.189, 9.45, 19.374], [7.0, 7.727, 22.141], [4.491, 1.36, 19.061], [4.337, 5.976, 23.243], [3.191, 0.728, 23.666], [6.74, 0.696, 20.171], [5.633, 7.725, 23.613], [1.553, 7.861, 20.063], [0.336, 5.979, 21.655], [5.585, 9.48, 21.657], [7.646, 2.285, 15.811], [0.381, 4.227, 23.61], [8.11, 2.477, 21.852], [8.113, 5.977, 21.85], [2.892, 2.59, 19.4], [9.597, 7.171, 19.583], [8.028, 2.069, 18.48], [4.395, 8.409, 19.392], [8.015, 5.891, 19.186], [2.162, 0.774, 20.092], [0.768, 9.844, 18.55], [8.441, 4.227, 23.663], [0.798, 5.843, 19.471], [5.582, 2.478, 21.657], [3.192, 7.728, 23.665], [5.713, 2.909, 17.342], [8.543, 5.965, 17.183], [0.331, 2.476, 21.653], [9.586, 2.476, 23.24], [3.19, 4.228, 23.668], [4.425, 3.946, 19.594], [5.632, 4.226, 23.613], [9.589, 9.476, 23.244], [6.999, 7.648, 20.016], [9.585, 5.976, 23.24], [0.384, 0.728, 23.612], [5.499, 6.202, 16.113], [1.749, 4.227, 22.139], [2.862, 9.478, 21.853], [4.364, 1.211, 16.922], [5.585, 5.977, 21.656], [7.09, 10.138, 15.408], [5.218, 2.164, 15.185], [5.922, 6.057, 18.11], [8.443, 0.729, 23.668], [4.336, 9.477, 23.242], [6.999, 0.727, 22.142], [10.126, 6.732, 15.221], [2.623, 9.433, 19.372], [10.297, 8.942, 15.386], [4.133, 7.983, 16.019], [2.86, 2.478, 21.855], [2.863, 5.976, 21.853], [6.229, 2.513, 19.365], [5.632, 0.729, 23.615], [1.749, 0.726, 22.138], [4.552, 5.967, 19.551], [3.908, 5.315, 15.916], [8.111, 9.478, 21.859], [1.751, 7.727, 22.139], [5.98, 0.016, 17.613], [8.442, 7.724, 23.667], [0.383, 7.728, 23.611], [6.998, 4.227, 22.139], [9.598, 4.704, 19.424], [7.997, 0.619, 17.038], [9.86, 9.087, 19.597], [1.865, 8.986, 15.361], [2.822, 6.043, 18.74], [3.285, 9.203, 15.928], [2.451, 5.658, 16.841], [7.198, 8.869, 14.516], [3.946, 10.417, 15.239], [0.996, 0.746, 17.257], [6.869, 7.592, 15.324], [9.712, 7.155, 12.295], [3.114, 9.869, 17.371], [9.276, 2.918, 19.842], [8.243, 9.704, 18.649], [2.602, 2.13, 17.476], [6.48, 4.47, 15.457], [9.885, 8.081, 17.158], [6.321, 3.024, 15.861], [6.314, 9.043, 13.331], [9.867, 6.564, 16.702], [1.659, 4.093, 20.057], [5.49, 0.18, 13.959]]}, "structure_after_r2SCAN": {"cell_angstrom": [10.5, 10.5, 29.0], "elements": "Si O Si O O Si Si O Si O O O O Si O Si O O O O Si O Si O O Si Si Si O O O O Si O O Si O O O Si O O O Si O Si O O O O O O O Si Si O O O O O O O Si Si Si O Si O O Si O O O Hf O O O Hf Hf O Hf O O O O O O O O O O Hf O O O Hf O O O Hf O O O O O Hf O O O Hf O Hf O Hf Hf O Hf O O O O O Hf Hf O Hf Hf O O O Hf O Hf Hf O O Hf O O O Hf O Hf Hf O O P Li P O Li O O O Li O O O O P O P O Li", "tags": "00001100011011111111101000011110101011010100110101001100111000000000110012211121221212212221111111212211222122122122121112221111221221122122211111111111111111111111", "positions_angstrom": [[4.75, 7.036, 8.679], [2.42, 5.132, 5.933], [0.911, 1.338, 6.198], [9.968, 1.146, 5.429], [8.253, 0.613, 12.026], [7.348, 5.647, 9.35], [4.015, 5.354, 6.311], [6.361, 6.863, 8.889], [9.177, 10.267, 5.862], [10.279, 8.11, 9.965], [5.558, 0.624, 11.849], [8.077, 5.046, 8.032], [1.924, 3.846, 12.488], [4.183, 0.729, 10.979], [6.38, 4.612, 10.16], [0.166, 8.218, 11.54], [3.077, 4.513, 10.269], [1.765, 7.846, 11.677], [4.505, 0.769, 9.396], [2.154, 8.808, 9.316], [1.709, 4.677, 9.424], [4.184, 5.686, 7.92], [2.951, 8.459, 10.688], [8.884, 2.545, 8.144], [4.571, 6.675, 5.523], [6.017, 2.934, 6.286], [1.333, 4.062, 6.527], [6.949, 1.34, 11.433], [-0.698, 5.062, 16.914], [7.301, 5.384, 12.496], [3.35, 9.895, 11.341], [9.097, 10.41, 7.502], [0.445, 3.562, 11.847], [2.568, 8.235, 5.542], [3.43, 2.089, 11.39], [8.727, 3.839, 7.171], [10.414, 9.743, 12.075], [7.017, 1.268, 9.803], [7.56, 3.459, 6.081], [8.805, 5.797, 11.983], [10.188, 4.301, 6.533], [6.941, 2.851, 11.979], [1.618, 2.688, 5.692], [0.97, 7.788, 8.895], [1.364, 6.228, 9.1], [9.792, 0.662, 11.528], [4.386, 8.223, 7.619], [0.033, 1.997, 12.087], [6.209, 0.022, 7.538], [9.839, 0.716, 9.92], [0.701, 8.116, 7.36], [10.209, 9.089, 5.342], [0.544, 3.913, 10.26], [3.322, 3.691, 11.649], [6.171, 10.5, 5.908], [0.667, 1.459, 7.798], [8.551, 6.039, 10.385], [4.729, 4.281, 12.242], [4.104, 7.433, 10.142], [5.818, 1.536, 5.446], [7.659, 10.104, 5.332], [1.819, 3.884, 8.048], [4.148, 8.184, 5.996], [5.887, 1.155, 8.648], [1.2, 8.951, 6.056], [4.926, 4.071, 5.893], [9.696, 1.158, 8.388], [5.078, 9.391, 5.406], [9.797, 4.572, 12.365], [6.302, 4.32, 11.764], [1.77, 10.483, 6.068], [5.759, 2.565, 7.857], [7.374, 7.888, 13.577], [3.071, 1.532, 22.809], [-0.929, 8.536, 21.22], [5.777, 3.352, 19.58], [8.584, -0.836, 15.678], [4.917, 8.518, 18.935], [5.737, 6.782, 21.706], [3.222, 0.428, 18.656], [3.074, 5.031, 22.808], [1.928, -0.217, 23.231], [5.492, -0.252, 19.741], [4.37, 6.781, 23.178], [0.27, 6.917, 19.631], [-0.927, 5.034, 21.22], [4.322, 8.535, 21.222], [6.328, 1.241, 15.347], [-0.882, 3.282, 23.175], [6.847, 1.532, 21.417], [6.85, 5.033, 21.415], [1.627, 1.647, 18.987], [8.331, 6.242, 19.081], [6.763, 1.096, 18.001], [3.112, 7.487, 18.98], [6.747, 4.953, 18.691], [0.881, -0.173, 19.665], [-0.559, 8.915, 18.144], [7.178, 3.283, 23.228], [-0.463, 4.914, 19.0], [4.319, 1.534, 21.222], [1.929, 6.783, 23.23], [4.429, 1.956, 16.897], [7.282, 5.061, 16.681], [-0.932, 1.531, 21.218], [8.323, 1.531, 22.805], [1.927, 3.283, 23.233], [3.167, 3.017, 19.164], [4.369, 3.282, 23.178], [8.326, 8.532, 22.809], [5.735, 6.697, 19.574], [8.322, 5.031, 22.806], [-0.879, -0.216, 23.177], [4.219, 5.209, 15.622], [0.486, 3.283, 21.704], [1.599, 8.534, 21.418], [3.069, 0.265, 16.524], [4.322, 5.032, 21.221], [5.852, 8.949, 15.125], [3.912, 1.184, 14.749], [4.653, 5.108, 17.634], [7.18, -0.216, 23.233], [3.073, 8.533, 22.807], [5.736, -0.217, 21.707], [8.86, 5.779, 14.698], [1.325, 8.489, 18.944], [9.016, 7.976, 14.696], [2.872, 7.029, 15.626], [1.596, 1.534, 21.42], [1.6, 5.032, 21.418], [4.993, 1.554, 18.906], [4.369, -0.216, 23.18], [0.486, -0.218, 21.703], [3.292, 5.026, 19.098], [2.639, 4.328, 15.441], [6.848, 8.533, 21.424], [0.488, 6.783, 21.704], [4.695, -0.896, 17.2], [7.179, 6.78, 23.232], [-0.88, 6.784, 23.176], [5.735, 3.283, 21.704], [8.344, 3.782, 18.908], [6.776, -0.408, 16.565], [8.566, 8.149, 19.21], [0.603, 8.007, 14.932], [1.565, 5.114, 18.282], [2.008, 8.238, 15.514], [1.198, 4.784, 16.375], [5.86, 7.882, 14.008], [2.658, 9.461, 14.842], [-0.294, -0.279, 16.752], [5.501, 6.52, 14.608], [9.693, 7.194, 12.431], [1.817, 8.9, 16.959], [8.013, 2.004, 19.32], [6.973, 8.749, 18.211], [1.315, 1.168, 17.078], [5.229, 3.458, 15.008], [8.545, 7.221, 16.537], [5.033, 2.023, 15.421], [4.942, 8.3, 12.906], [8.59, 5.698, 16.193], [0.396, 3.165, 19.618], [4.192, -0.646, 13.643]]}, "run_times": ["melt and quench of 2 cells with the learned potential PET-MAD, 64 runs (164 atoms): 2,331 to 5,961 s each on 4 vCPUs (AMD EPYC, Intel Xeon).", "r²SCAN relaxation, 128 runs (164 atoms): 110 to 1,378 s each on 16 vCPUs (AMD EPYC, Intel Xeon).", "HSE06 single point, 4 runs (164 atoms): 411 to 694 s each on 16 vCPUs (AMD EPYC, Intel Xeon)."]}